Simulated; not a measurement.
{"formula": "SrGa12O19", "space_group": "P6_3/mmc", "property": "a calculation that gave no result", "of": {"calculation": "a search for hops corrected by DFT", "settings": {"ion": "O", "by": "vacancy", "directions": 3}}, "method": {"name": "a search for hops corrected by DFT, for the crystal as relaxed in r²SCAN", "program": "UPET 0.3.1, and the DFT code"}, "notes": ["The remaining notes are on the crystal's structure and ground state.", "The gap in r²SCAN is typically 20 to 30% too narrow, by our tests."], "structure": {"cell": {"a": 5.799, "c": 22.78}, "sites": [["Sr", "2c", "1/3", "2/3", 0.25], ["Ga", "2a", 0, 0, 0], ["Ga", "2b", 0, 0, 0.25], ["Ga", "4f", "1/3", "2/3", 0.5273], ["Ga", "4f", "1/3", "2/3", 0.69], ["Ga", "12k", 0.1681, 0.3362, 0.1095], ["O", "4e", 0, 0, 0.1501], ["O", "4f", "1/3", "2/3", 0.0553], ["O", "6h", 0.8177, 0.6354, 0.25], ["O", "12k", 0.1554, 0.3108, 0.5526], ["O", "12k", 0.4955, 0.991, 0.1502]], "relaxed_in": "r²SCAN", "starting_structure": "a calculated one from the Materials Cloud three-dimensional crystals database, as copied in the data set Massive Atomic Diversity"}, "ground_state": {"method": "r²SCAN", "program": "dft", "energy_above_hull_meV_per_atom": 0, "magnetic_order": "none"}, "notes_on_the_results": {"notes": ["No barrier is given for O by vacancies in all three directions, since DFT didn't settle the saddle in 10 steps from the learned potential's structure. The search ran in the learned potential PET-MAD, in a supercell of 192 atoms that repeats every 10.0 Å, with the crystal's lattice held. The vacancy is made by removing O²⁻, against a uniform background charge. As the potential relaxes it in this supercell, without DFT, the vacancy is lowest at O3. It is 0.29 eV higher at O2 (1 atom of Ga has moved 1.2 Å), 0.31 eV higher at O5, 0.71 eV higher at O1 and 1.56 eV higher at O4. In r²SCAN, O3 is the lowest, and O2 is 0.20 eV higher and O5 is 0.22 eV higher. Energies are counted from the vacancy's lowest form, and the potential's values, in the same supercell, are in brackets. Those come from structures that the potential relaxed and DFT didn't. The vacancy's hops calculated in r²SCAN are one from O4 to O4, of 2.86 Å, with its saddle at 2.00 eV (2.10); one from O5 to O4, of 2.83 Å, at 3.77 eV (1.98). DFT's steps broke off before they had settled the saddle at 3.77 eV, so that energy is only the last step's, and is no result. For the form that is 0.20 eV higher and the form that is 0.22 eV higher, DFT's energy is that of a structure which the potential relaxed and DFT didn't. The potential's own energies, on structures that it relaxed and DFT didn't, give 2.10 eV in this supercell. Taken as they stand, DFT's give a path in all three directions at 3.77 eV. That figure comes from a run that broke down, so it is no result. The path also needs 1 other kind of hop, with a lower saddle, which only the potential calculated. In the supercell the potential has 1.34 eV for the saddle that limits its own easiest path, and on the same structures, with no atom moved, a second potential, PET-OMat, has 1.71 eV."]}, "run_times": {"this_calculation": ["The learned potential PET-MAD, relaxations and nudged elastic bands for a vacancy's hops (191 atoms, at least 9 paths, minima and saddles relaxed again with 383 atoms): 22 min on 16 vCPUs (Intel Xeon).", "The learned potential PET-MAD, finite-difference Hessian to precondition DFT's steps, 5 runs (191 atoms): 4.3 to 9.8 min each on 4 vCPUs, summing to 38 min.", "r²SCAN single point, 17 runs (191 atoms, 1 k-point, charged cell): 38 s to 4.3 min each on 16 vCPUs, summing to 31 min.", "Together these used 17 vCPU-hours."]}}